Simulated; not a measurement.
{"material": "amorphous Hf₇₆Ti₂₄ oxide", "nominal_atomic_percent": {"Hf": 25.33, "O": 66.67, "Ti": 8.0}, "how_its_cells_were_made": "The learned potential PET-MAD-S 1.6 cooled 6 melts of about 100 atoms (starting temperature 4100 to 4500 K) at 90 to 99 K/ps, with its pressure corrected to DFT's, to 45% of their starting temperature, and then to 300 K in a few ps. VASP, in r²SCAN+rVV10 without spin, then relaxed each glass's atoms and volume at 0 K. Springs kept the hot anions from pairing. So fast a quench leaves more disorder than a real glass has, and the composition may really crystallise or unmix.", "cell": "Number 6 of 6. One cell's values scatter about the glass's.", "atoms_in_the_cell": {"Hf": 25, "O": 66, "Ti": 8}, "structure": {"method": "A learned potential's quench, last relaxed in r²SCAN+rVV10 by our DFT code.", "cubic_cell_side_angstrom": 10.586, "positions_angstrom": {"Hf": [[9.51, 4.21, 3.89], [4.14, 2.64, 1.06], [7.17, 6.41, 8.58], [6.34, 2.22, 9.01], [2.09, 5.22, 6.39], [5.83, 8.43, 2.7], [8.82, 7.02, 2.38], [4.51, 0.35, 4.19], [1.44, 2.71, 9.48], [8.77, 9.57, 4.76], [9.02, 3.9, 0.25], [1.7, 2.42, 4.14], [7.29, 9.53, 10.37], [1.41, 10.46, 6.34], [3.71, 0.39, 9.15], [7.3, 1.39, 2.47], [1.54, 5.7, 0.72], [2.57, 9.96, 1.72], [4.21, 2.66, 6.63], [7.36, 2.39, 5.82], [6.49, 4.71, 2.66], [10.24, 1.05, 1.89], [6.39, 9.76, 7.25], [1.23, 7.31, 3.74], [3.32, 8.04, 8.89]], "O": [[7.49, 8.39, 6.03], [0.44, 1.36, 8.05], [2.93, 1.09, 5.41], [9.1, 6.73, 7.92], [5.31, 7.36, 4.52], [7.52, 0.36, 5.89], [6.57, 5.89, 6.77], [10.3, 5.99, 3.49], [9.53, 9.8, 9.32], [6.06, 2.82, 1.79], [7.34, 0.35, 8.77], [5.15, 1.0, 7.65], [1.42, 0.67, 2.93], [5.42, 1.96, 5.07], [5.19, 1.2, 10.34], [10.53, 6.9, 0.93], [10.13, 8.47, 3.65], [2.05, 8.89, 5.12], [8.16, 2.49, 9.7], [3.08, 3.74, 5.28], [3.13, 3.08, 2.85], [7.62, 3.01, 3.86], [0.32, 4.35, 10.4], [5.25, 3.71, 9.92], [8.59, 8.22, 0.62], [8.78, 2.51, 1.68], [0.86, 7.91, 9.02], [0.36, 1.48, 5.51], [6.15, 3.24, 7.23], [2.96, 2.06, 8.16], [4.87, 9.29, 8.62], [8.94, 3.76, 5.82], [2.57, 1.41, 0.09], [2.03, 5.48, 2.58], [2.02, 8.07, 2.13], [0.2, 2.9, 2.89], [8.59, 4.94, 1.97], [2.43, 9.82, 7.88], [3.96, 9.13, 3.3], [5.13, 6.53, 9.12], [0.95, 3.94, 7.72], [4.79, 9.54, 5.84], [7.18, 8.39, 8.67], [3.63, 4.56, 7.67], [5.76, 9.07, 0.86], [3.06, 9.4, 10.43], [10.21, 9.37, 6.37], [7.89, 5.73, 4.17], [7.79, 5.15, 9.93], [4.57, 4.88, 1.83], [0.69, 6.67, 6.25], [0.49, 9.9, 0.96], [3.3, 7.21, 7.01], [8.8, 2.0, 7.37], [4.03, 0.84, 2.26], [10.43, 1.79, 10.44], [8.17, 0.27, 1.01], [2.88, 6.31, 4.7], [6.66, 6.65, 2.03], [6.31, 10.43, 3.4], [7.69, 8.35, 3.51], [2.8, 3.98, 10.54], [9.03, 0.55, 3.48], [2.84, 6.42, 10.01], [0.68, 4.02, 5.16], [5.33, 4.78, 4.25]], "Ti": [[10.39, 2.85, 6.67], [3.73, 8.04, 5.42], [3.65, 4.82, 3.45], [6.87, 6.76, 5.28], [4.12, 5.03, 9.39], [10.37, 8.59, 10.51], [9.33, 1.04, 8.98], [10.42, 7.73, 7.45]]}}, "density": {"method": "The volume that VASP's r²SCAN+rVV10 gave after the learned potential's quench.", "known_error": "It was 4% from the measured density (root mean square) in 45 oxide glasses and dense films.", "g_per_cm3": 8.26}, "thermal_conductivity": {"method": "Calculated by the harmonic theory of Allen and Feldman, in r²SCAN+rVV10 without spin, by our plane-wave PAW DFT code. That relaxed the cell's atoms again at its volume, to 0.003 eV/Å, and found its force constants by perturbation theory, at 500 eV and Γ. They were interpolated to 4×4×4 wavevectors, with the long-ranged forces of the Born charges. A mode's diffusivity sums its couplings to the others by the heat flux, and we gave that sum's delta function a Gaussian's standard deviation of 1.2 meV, which is four spacings of the lower half of the modes. The modes have Bose–Einstein statistics, and the structure is frozen at every temperature. Anharmonicity, the long free paths of sound waves, any electrons' heat and a film's interfaces are left out.", "known_error": "It usually reads low, and it failed its check on films. For about 55 bulk oxide glasses at room temperature, it gave a median 0.8 of the measured value, and 0.65 to 1.1 for eight in ten. About a quarter of those were measured as diffusivities, which we multiplied by our own heat capacities. For 19 oxide and nitride films the median was 0.8 too, but that range was 0.5 to 1.6, and it predicted the changes between one laboratory's films no better than assuming none. In–Zn and In–Ga–Zn oxides read 0.45 to 0.75, and no oxide of Hf or Zr could be checked. Other temperatures are nearly unchecked, and the cold values can be much lower still, as Si₃N₄'s was at 100 K.", "at_300_k_w_per_m_k": 0.879, "along_x_y_and_z_at_300_k_w_per_m_k": [0.918, 0.867, 0.851], "by_temperature_w_per_m_k": {"100 K": 0.411, "150 K": 0.577, "200 K": 0.709, "250 K": 0.807, "300 K": 0.879, "400 K": 0.97, "500 K": 1.02, "600 K": 1.05}}, "dielectric_response": {"method": "Perturbation theory in r²SCAN+rVV10 by our DFT code, on a shifted 2×2×2 mesh, with the ions' part from the harmonic modes at Γ. One soft mode can dominate that part in a cell.", "known_error": "These weren't themselves checked against measurements. In 356 oxide cells both constants were a median 2% above those of a method in VASP, whose static constant erred by about 25% against measured oxides. That one was 1.6 to 1.8 times too high for five of nine films with much La or Zr, and only 0.4 to 0.6 of the four highest measured constants, those of Nb₂O₅, SrTa₂O₆, LaLuO₃ and a bismuth borate.", "electronic_dielectric_constant": 4.61, "static_dielectric_constant": 19.4, "mean_born_charges_e": {"Hf": 5.11, "O": -2.49, "Ti": 4.59}}, "run_times": ["r²SCAN+rVV10 relaxation, perturbation theory with a field and Allen–Feldman sums in our DFT code (99 atoms): 730 s on 16 vCPUs (AMD EPYC)."]}